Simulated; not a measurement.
{"formula": "Pd5ZnP", "space_group": "P4/mmm", "property": "phonon spectrum", "method": {"name": "harmonic phonons by finite displacements in r²SCAN", "program": "The DFT code for the forces and phonopy 4.13 for the interpolation, with our own scripts for the force constants and sums", "known_error": "In our tests on crystals that r²SCAN makes metals without moments, the entropy at 298 K was typically 2% from the measured one and at worst 13% too low (13 crystals), the highest optical frequency at Γ, without any longitudinal shift, typically 4% and at worst 14% (14), and the zone's boundary wasn't tested."}, "notes": ["The force constants are from frozen waves at 7 distinct wavevectors, on a superlattice that is at least 11 Å across.", "The electrons are smeared by 0.15 eV, which weakens any anomaly that comes from the Fermi surface.", "The sums over the modes are given whether or not the crystal survives to each temperature, and leave out anharmonicity, thermal expansion and the electrons' part.", "The k-points can move a metal's low modes far: in our tests a denser mesh raised one by half in one metal, and made a large imaginary one real in another.", "An instability that the Fermi surface causes between the calculated wavevectors could be missed, as could a weak one to a uniform strain.", "The Debye temperature is that of a Debye spectrum with the same mean frequency, and can lie far from the usual one, which rests on the sound waves.", "The dispersion's lines are in the reciprocal axes of the conventional cell, and run from Γ up to the wave that doubles the primitive cell. A point with * is interpolated, which is least sure for the lowest branches, and can make a real mode imaginary."], "structure": {"cell": {"a": 3.893, "c": 6.797}, "sites": [["Pd", "1a", 0, 0, 0], ["Pd", "4i", 0, 0.5, 0.2922], ["Zn", "1c", 0.5, 0.5, 0], ["P", "1b", 0, 0, 0.5]], "relaxed_in": "r²SCAN", "starting_structure": "a calculated one from the Materials Project"}, "values": {"has_imaginary_modes": false, "highest_frequency_cm-1": 333, "optical_frequencies_at_gamma_cm-1": [78, 78, 103, 112, 112, 132, 138, 138, 163, 175, 184, 184, 192, 205, 205, 292, 292, 320], "frequencies_at_zone_boundary_cm-1": {"A": [31, 34, 58, 58, 92, 105, 105, 112, 114, 153, 153, 157, 169, 177, 177, 186, 197, 244, 307, 328, 328], "M": [34, 34, 82, 82, 91, 111, 116, 116, 116, 116, 116, 134, 189, 190, 190, 192, 194, 234, 314, 327, 327], "Z": [42, 42, 61, 61, 101, 111, 116, 116, 120, 142, 142, 143, 155, 182, 182, 204, 213, 213, 287, 287, 317], "R": [58, 84, 104, 110, 115, 124, 136, 136, 142, 144, 145, 145, 157, 159, 160, 179, 186, 204, 277, 295, 333], "X": [68, 89, 95, 96, 115, 122, 131, 133, 134, 140, 147, 153, 157, 172, 173, 177, 186, 195, 280, 306, 333]}, "dispersion_cm-1": {"(ζ, 0, 0)": {"ζ = 0": [0, 0, 0, 78, 78, 103, 112, 112, 132, 138, 138, 163, 175, 184, 184, 192, 205, 205, 292, 292, 320], "ζ = 1/8*": [25, 32, 49, 84, 85, 103, 112, 115, 131, 137, 137, 162, 171, 181, 188, 193, 202, 204, 290, 297, 317], "ζ = 1/4*": [46, 61, 87, 96, 103, 105, 111, 124, 130, 132, 133, 164, 171, 175, 177, 193, 199, 201, 286, 310, 312], "ζ = 3/8*": [62, 84, 92, 98, 114, 122, 123, 126, 132, 134, 137, 162, 166, 169, 174, 181, 194, 197, 282, 307, 326], "ζ = 1/2": [68, 89, 95, 96, 115, 122, 131, 133, 134, 140, 147, 153, 157, 172, 173, 177, 186, 195, 280, 306, 333]}, "(ζ, ζ, 0)": {"ζ = 0": [0, 0, 0, 78, 78, 103, 112, 112, 132, 138, 138, 163, 175, 184, 184, 192, 205, 205, 292, 292, 320], "ζ = 1/8*": [27, 37, 75, 76, 102, 104, 110, 118, 131, 134, 136, 160, 168, 186, 186, 192, 197, 209, 291, 300, 315], "ζ = 1/4*": [47, 67, 73, 100, 105, 109, 123, 126, 127, 138, 148, 151, 155, 174, 178, 186, 209, 211, 298, 309, 315], "ζ = 3/8*": [51, 53, 83, 94, 101, 109, 115, 118, 119, 120, 125, 140, 181, 185, 187, 188, 199, 226, 311, 317, 325], "ζ = 1/2": [34, 34, 82, 82, 91, 111, 116, 116, 116, 116, 116, 134, 189, 190, 190, 192, 194, 234, 314, 327, 327]}, "(0, 0, ζ)": {"ζ = 0": [0, 0, 0, 78, 78, 103, 112, 112, 132, 138, 138, 163, 175, 184, 184, 192, 205, 205, 292, 292, 320], "ζ = 1/8*": [14, 14, 30, 76, 76, 104, 113, 113, 133, 139, 139, 162, 169, 183, 183, 195, 206, 206, 291, 291, 320], "ζ = 1/4*": [27, 27, 58, 71, 71, 107, 114, 114, 135, 140, 140, 156, 159, 182, 182, 200, 209, 209, 290, 290, 318], "ζ = 3/8*": [37, 37, 65, 65, 84, 110, 116, 116, 131, 141, 141, 145, 156, 182, 182, 203, 212, 212, 288, 288, 317], "ζ = 1/2": [42, 42, 61, 61, 101, 111, 116, 116, 120, 142, 142, 143, 155, 182, 182, 204, 213, 213, 287, 287, 317]}}, "density_of_states": {"bin_width_cm-1": 20, "percent_of_modes": [0, 1, 5, 7, 7, 12, 16, 10, 10, 11, 5, 1, 0, 0, 4, 7, 3]}, "mean_frequency_cm-1": 159, "mean_frequency_by_element_cm-1": {"Pd": 141, "Zn": 126, "P": 283}, "debye_temperature_of_the_mean_frequency_K": 305, "widest_gap_cm-1": 33, "branch_groups": [{"branches": 18, "range_cm-1": [0, 244], "kinetic_energy_percent": {"Pd": 81, "Zn": 17}}, {"branches": 3, "range_cm-1": [277, 333], "kinetic_energy_percent": {"P": 84, "Pd": 16}}], "zero_point_energy_meV_per_atom": 29.5, "vibrational_free_energy_meV_per_atom": {"50 K": 29, "100 K": 25, "200 K": 4, "298 K": -27, "600 K": -166, "1000 K": -410}, "vibrational_entropy_J_per_K_mol_atoms": {"50 K": 3.9, "100 K": 12.4, "200 K": 26.0, "298 K": 35.1, "600 K": 52.0, "1000 K": 64.7}, "isochoric_heat_capacity_J_per_K_mol_atoms": {"50 K": 8.0, "100 K": 16.5, "200 K": 22.1, "298 K": 23.5, "600 K": 24.6, "1000 K": 24.8}, "isochoric_specific_heat_at_298_K_J_per_g_K": 0.262, "mean_on_site_force_constant_N_per_m": {"Pd": 144, "Zn": 64, "P": 153}, "rms_displacement_along_one_axis_at_298_K_Å": {"Pd": 0.084, "Zn": 0.097, "P": 0.075}, "rms_displacement_along_one_axis_at_0_K_Å": {"Pd": 0.037, "Zn": 0.047, "P": 0.047}, "rms_displacement_by_axis_at_298_K_Å": {"Pd": {"c": 0.081, "perpendicular to c": 0.085}, "Zn": {"c": 0.095, "perpendicular to c": 0.098}, "P": {"c": 0.08, "perpendicular to c": 0.072}}}, "ground_state": {"method": "r²SCAN", "program": "dft", "energy_above_hull_meV_per_atom": 0, "magnetic_order": "none"}, "notes_on_the_results": {"notes": ["The zone's boundary is listed only where a wave doubles the cell. The softest mode there has 100% of its kinetic energy on Pd, and moves the atoms mostly perpendicular to c. Pd moves furthest."]}, "run_times": {"this_property": ["r²SCAN single point (7 atoms, 1,024 k-points): 16 s on 4 vCPUs (AMD EPYC).", "r²SCAN single point, 30 runs: from 13 s (7 atoms, 1,024 k-points) to 2.7 min (28 atoms, 256 k-points) on 16 vCPUs, summing to 29 min.", "phonopy, phonon spectrum and thermal properties from given force constants (7 atoms): 1 s on 4 vCPUs (AMD EPYC).", "phonopy, phonon density of states from given force constants (7 atoms): 2 s on 4 vCPUs (AMD EPYC).", "phonopy, phonon dispersion from given force constants (7 atoms): 2 s on 4 vCPUs (AMD EPYC).", "Together these used 7.8 vCPU-hours."]}}